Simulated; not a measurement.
{"formula": "SrCa4O5", "space_group": "C2/m", "property": "electric field gradients and quadrupole couplings", "method": {"name": "r²SCAN", "program": "dft", "known_error": "In our tests on 74 crystals, 83 quadrupole couplings of various elements lay typically 10% from the measured ones, and within 25% four times in five, though small ones can be far off."}, "notes": ["The gradients are for atoms at rest. Vzz is the tensor's principal value of largest size. A coupling is the size of eQVzz/h, for the isotope's tabulated quadrupole moment Q (Stone, IAEA, INDC(NDS)-0833, 2021). A site's number counts its element's sites in the structure's order.", "The remaining notes are on the crystal's structure and ground state.", "The gap in r²SCAN is typically 20 to 30% too narrow, by our tests."], "structure": {"cell": {"a": 11.429, "b": 3.44, "c": 8.452, "beta": 119.49}, "sites": [["Sr", "2a", 0, 0, 0], ["Ca", "4i", 0.1979, 0, 0.7962], ["Ca", "4i", 0.399, 0, 0.5952], ["O", "2c", 0, 0, 0.5], ["O", "4i", 0.2039, 0, 0.3082], ["O", "4i", 0.3951, 0, 0.1074]], "relaxed_in": "r²SCAN", "starting_structure": "a calculated one from the Alexandria database"}, "values": {"sites": {"Sr": {"Vzz_1e21_V_per_m2": 3.0, "asymmetry": 0.56, "isotope": "87Sr", "quadrupole_coupling_size_MHz": 22.1, "highest_NQR_line_MHz": 3.59}, "Ca1": {"Vzz_1e21_V_per_m2": 1.12, "asymmetry": 0.48, "isotope": "43Ca", "quadrupole_coupling_size_MHz": 1.11, "highest_NQR_line_MHz": 0.232}, "Ca2": {"Vzz_1e21_V_per_m2": -0.84, "asymmetry": 0.44, "isotope": "43Ca", "quadrupole_coupling_size_MHz": 0.826, "highest_NQR_line_MHz": 0.173}, "O1": {"Vzz_1e21_V_per_m2": -0.132, "asymmetry": 0.37, "Vzz_axis": "towards a neighbouring Ca", "isotope": "17O", "quadrupole_coupling_size_MHz": 0.082, "highest_NQR_line_MHz": 0.024}, "O2": {"Vzz_1e21_V_per_m2": -1.18, "asymmetry": 0.36, "Vzz_axis": "along its bonds to Ca and Sr", "isotope": "17O", "quadrupole_coupling_size_MHz": 0.729, "highest_NQR_line_MHz": 0.214}, "O3": {"Vzz_1e21_V_per_m2": 1.33, "asymmetry": 0.22, "Vzz_axis": "towards a neighbouring Ca", "isotope": "17O", "quadrupole_coupling_size_MHz": 0.825, "highest_NQR_line_MHz": 0.245}}}, "ground_state": {"method": "r²SCAN", "program": "dft", "energy_above_hull_meV_per_atom": 20, "magnetic_order": "none"}, "notes_on_the_results": {"notes": ["By Löwdin's projections, O1's p orbital along the axis of Vzz holds 1.69 electrons, and the two across it 1.69 each on average; O2's p orbital along the axis of Vzz holds 1.70 electrons, and the two across it 1.68 each on average; O3's p orbital along the axis of Vzz holds 1.67 electrons, and the two across it 1.69 each on average. These counts move charge from anions to cations, so they compare only between sites with like neighbours, and to about 0.03 electron. In our tests an imbalance of under 0.2 electron followed the gradient poorly."]}, "run_times": {"this_property": ["r²SCAN single point with electric field gradients (10 atoms, 288 k-points): 9 s on 4 vCPUs (AMD EPYC).", "r²SCAN single point (10 atoms, 288 k-points): 13 s on 4 vCPUs (AMD EPYC).", "Together these used 88 vCPU-seconds."]}}